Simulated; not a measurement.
{"formula": "C12H8Cl2N2O4S", "space_group": "P-1", "property": "electric field gradients and quadrupole couplings", "method": {"name": "r²SCAN+rVV10", "program": "dft", "known_error": "In our tests on 74 crystals, 83 quadrupole couplings of various elements lay typically 10% from the measured ones, and within 25% four times in five, though small ones can be far off."}, "notes": ["The gradients are for atoms at rest. Vzz is the tensor's principal value of largest size. A coupling is the size of eQVzz/h, for the isotope's tabulated quadrupole moment Q (Stone, IAEA, INDC(NDS)-0833, 2021). A site's number counts its element's sites in the structure's order.", "Our tests had no ²H, and no ¹⁴N in a molecule. Where water or a CH₃, NH₃ or NH₄ group turns, a measured coupling is an average, and can be far smaller.", "The remaining notes are on the crystal's structure and ground state.", "In a crystal of molecules, the gap in r²SCAN+rVV10 was typically 35 to 45% narrower than by G₀W₀ in our tests."], "values": {"sites": {"C1": {"Vzz_1e21_V_per_m2": 3.34, "asymmetry": 0.33}, "C2": {"Vzz_1e21_V_per_m2": 3.31, "asymmetry": 0.11}, "C3": {"Vzz_1e21_V_per_m2": 3.67, "asymmetry": 0.15}, "C4": {"Vzz_1e21_V_per_m2": -1.81, "asymmetry": 0.14}, "C5": {"Vzz_1e21_V_per_m2": 3.17, "asymmetry": 0.38}, "C6": {"Vzz_1e21_V_per_m2": -2.73, "asymmetry": 0.75}, "C7": {"Vzz_1e21_V_per_m2": 1.89, "asymmetry": 0.29}, "C8": {"Vzz_1e21_V_per_m2": -3.49, "asymmetry": 0.59}, "C9": {"Vzz_1e21_V_per_m2": -2.88, "asymmetry": 0.11}, "C10": {"Vzz_1e21_V_per_m2": 1.88, "asymmetry": 0.39}, "C11": {"Vzz_1e21_V_per_m2": -3.48, "asymmetry": 0.59}, "C12": {"Vzz_1e21_V_per_m2": 1.72, "asymmetry": 0.06}, "H1": {"Vzz_1e21_V_per_m2": 2.85, "asymmetry": 0.04, "isotope": "2H", "quadrupole_coupling_size_MHz": 0.197, "highest_NQR_line_MHz": 0.149}, "H2": {"Vzz_1e21_V_per_m2": 2.84, "asymmetry": 0.06, "isotope": "2H", "quadrupole_coupling_size_MHz": 0.197, "highest_NQR_line_MHz": 0.151}, "H3": {"Vzz_1e21_V_per_m2": 2.86, "asymmetry": 0.06, "isotope": "2H", "quadrupole_coupling_size_MHz": 0.197, "highest_NQR_line_MHz": 0.151}, "H4": {"Vzz_1e21_V_per_m2": 2.87, "asymmetry": 0.08, "isotope": "2H", "quadrupole_coupling_size_MHz": 0.198, "highest_NQR_line_MHz": 0.152}, "H5": {"Vzz_1e21_V_per_m2": 2.78, "asymmetry": 0.06, "isotope": "2H", "quadrupole_coupling_size_MHz": 0.192, "highest_NQR_line_MHz": 0.147}, "H6": {"Vzz_1e21_V_per_m2": 2.88, "asymmetry": 0.1, "isotope": "2H", "quadrupole_coupling_size_MHz": 0.199, "highest_NQR_line_MHz": 0.154}, "H7": {"Vzz_1e21_V_per_m2": 2.83, "asymmetry": 0.08, "isotope": "2H", "quadrupole_coupling_size_MHz": 0.195, "highest_NQR_line_MHz": 0.15}, "H8": {"Vzz_1e21_V_per_m2": 3.18, "asymmetry": 0.22, "isotope": "2H", "quadrupole_coupling_size_MHz": 0.22, "highest_NQR_line_MHz": 0.177}, "O1": {"Vzz_1e21_V_per_m2": 11.5, "asymmetry": 0.23, "isotope": "17O", "quadrupole_coupling_size_MHz": 7.09, "highest_NQR_line_MHz": 2.1}, "O2": {"Vzz_1e21_V_per_m2": 12.3, "asymmetry": 0.07, "isotope": "17O", "quadrupole_coupling_size_MHz": 7.61, "highest_NQR_line_MHz": 2.28}, "O3": {"Vzz_1e21_V_per_m2": -22.4, "asymmetry": 0.6, "isotope": "17O", "quadrupole_coupling_size_MHz": 13.8, "highest_NQR_line_MHz": 3.91}, "O4": {"Vzz_1e21_V_per_m2": -22.0, "asymmetry": 0.64, "isotope": "17O", "quadrupole_coupling_size_MHz": 13.6, "highest_NQR_line_MHz": 3.82}, "N1": {"Vzz_1e21_V_per_m2": -2.29, "asymmetry": 0.19, "isotope": "14N", "quadrupole_coupling_size_MHz": 1.13, "highest_NQR_line_MHz": 0.902}, "N2": {"Vzz_1e21_V_per_m2": -9.79, "asymmetry": 0.36, "isotope": "14N", "quadrupole_coupling_size_MHz": 4.84, "highest_NQR_line_MHz": 4.06}, "S": {"Vzz_1e21_V_per_m2": 3.91, "asymmetry": 0.41, "isotope": "33S", "quadrupole_coupling_size_MHz": 6.56, "highest_NQR_line_MHz": 3.37}, "Cl1": {"Vzz_1e21_V_per_m2": 35.4, "asymmetry": 0.13, "Vzz_axis": "towards a neighbouring C", "isotope": "35Cl", "quadrupole_coupling_size_MHz": 70.0, "highest_NQR_line_MHz": 35.1}, "Cl2": {"Vzz_1e21_V_per_m2": 35.4, "asymmetry": 0.12, "Vzz_axis": "towards a neighbouring C", "isotope": "35Cl", "quadrupole_coupling_size_MHz": 70.0, "highest_NQR_line_MHz": 35.1}}}, "structure": {"cell": {"a": 7.993, "b": 8.265, "c": 10.519, "alpha": 76.4, "beta": 90.26, "gamma": 86.92}, "sites": [["C", "2i", 0.0189, 0.2269, 0.2026], ["C", "2i", 0.042, 0.9318, 0.7738], ["C", "2i", 0.0364, 0.9454, 0.1738], ["C", "2i", 0.1606, 0.2633, 0.1271], ["C", "2i", 0.1765, 0.9799, 0.0969], ["C", "2i", 0.2372, 0.1376, 0.0752], ["C", "2i", 0.2894, 0.4371, 0.3997], ["C", "2i", 0.3144, 0.3614, 0.5313], ["C", "2i", 0.4063, 0.3997, 0.3115], ["C", "2i", 0.4514, 0.2527, 0.578], ["C", "2i", 0.4349, 0.7805, 0.5132], ["C", "2i", 0.4558, 0.7107, 0.6459], ["H", "2i", -0.0113, 0.8225, 0.1914], ["H", "2i", 0.045, 0.675, 0.7608], ["H", "2i", 0.152, 0.9595, 0.7145], ["H", "2i", 0.1849, 0.5261, 0.3672], ["H", "2i", 0.2397, 0.8863, 0.0547], ["H", "2i", 0.3664, 0.7385, 0.7158], ["H", "2i", 0.47, 0.1986, 0.6815], ["H", "2i", 0.4985, 0.458, 0.1261], ["O", "2i", 0.0918, 0.5694, 0.1333], ["O", "2i", 0.2746, 0.5155, 0.9553], ["O", "2i", 0.3908, 0.1138, 0.8961], ["O", "2i", 0.5031, 0.2306, 0.0371], ["N", "2i", 0.3875, 0.1647, 0.9963], ["N", "2i", 0.3938, 0.4775, 0.1768], ["S", "2i", 0.2238, 0.4723, 0.0895], ["Cl", "2i", 0.1729, 0.4095, 0.6433], ["Cl", "2i", 0.2597, 0.9117, 0.4586]], "relaxed_in": "r²SCAN+rVV10", "starting_structure": "a measured one from the Crystallography Open Database"}, "ground_state": {"method": "r²SCAN+rVV10", "program": "dft", "energy_above_hull_meV_per_atom": 424, "magnetic_order": "none"}, "notes_on_the_results": {"notes": ["By Löwdin's projections, Cl1's p orbital along the axis of Vzz holds 1.26 electrons, and the two across it 1.94 each on average; Cl2's p orbital along the axis of Vzz holds 1.27 electrons, and the two across it 1.94 each on average. These counts move charge from anions to cations, so they compare only between sites with like neighbours, and to about 0.03 electron. In our tests such counts followed large changes of a gradient, but not always those of about 10%.", "The remaining notes are on the crystal's structure and ground state.", "Its volume ends 6% smaller than in the measured structure from which it began. The calculation leaves out thermal and zero-point expansion."]}, "run_times": {"this_property": ["r²SCAN+rVV10 single point with electric field gradients (58 atoms, 72 k-points): 37 s on 16 vCPUs (AMD EPYC).", "r²SCAN+rVV10 single point (58 atoms, 72 k-points): 41 s on 16 vCPUs (AMD EPYC).", "Together these used 21 vCPU-minutes."]}}